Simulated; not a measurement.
{"material": "amorphous SiO₂/largely crystalline HfO₂ with an oxide layer of 75% Ag and 25% Mo", "family": "dipole layers between amorphous silica and largely crystalline hafnia", "design": {"dopant": "Mo", "codopant": "Ag", "share": 75}, "added_cations_1e14_per_cm2": {"Ag": 5.44, "Mo": 1.81}, "method": "Learned potentials made this structure. NEP89 quenched the two films, and PET-MAD relaxed them, and then, with every mass set to 25 u, melted the middle of the stack at 5000 K, held it at 3200 K for 4.5 ps, cooled it to 1400 K in 9 ps and then to 100 K, and relaxed it. r²SCAN at 500 eV (PAW, Γ point, dipole correction) then relaxed it for up to 12 steps, towards 0.12 eV/Å. Atoms tagged 0 stayed where the potentials put them, and those tagged 2 moved as one body. The undoped stacks' and crystalline oxides' values were calculated beforehand in the DFT code, with the same PAW files. A threshold shift is the vacuum step of a blank, which is the same stack with a layer of HfO₂, less this stack's.", "check_against_measurements": "This method missed its check: for six elements, differences between mean shifts were 0.32 V off, where 0.25 was allowed and predicting no change gives 0.44. That supports a large change's direction, and not its size. The other quantities are unchecked. No measured shift was compared for Ag. No measured shift was compared for Mo.", "limits": "There is no silicon channel, gate metal or fixed charge, and the layer was put at the interface by hand. The potentials have no explicit long-range electrostatics. PET-MAD's energies favour large dipoles more than r²SCAN's do, so it probably exaggerates differences between layers. The slab's free faces can set its gap. The melt's height is fixed by an assumed volume for each oxide, which the added thickness mostly repeats.", "note": "This is one small glass. Its step scatters from glass to glass by 0.6 to 1.2 V, depending on the layer, so only the mean of many is a prediction. A state's shares are as the DFT code divides it among the atoms, and another division would give other shares.", "zero_of_the_shifts": "The blank only adds HfO₂ to HfO₂, which should shift nothing, yet its vacuum step lies 0.26 ± 0.05 V from that of the stack with no layer, for an unknown cause. So the zero of these shifts is unsure by about that much, and those from the blank were mostly more negative than the measured ones.", "threshold_shift_of_all_cells_V": {"mean": -0.892, "standard_error": 0.084, "cells": 124, "mean_from_the_stack_with_no_layer": -0.617}, "r2SCAN": {"vacuum_step_hafnia_less_silica_eV": -1.683, "slab_gap_eV": 1.829, "highest_filled_state_shares": {"O": 0.4, "Si": 0.03, "Hf": 0.0, "Mo": 0.0, "Ag": 0.57}, "lowest_empty_state_shares": {"O": 0.38, "Si": 0.0, "Hf": 0.05, "Mo": 0.54, "Ag": 0.02}, "threshold_shift_V": 0.139, "largest_force_left_eV_per_angstrom": 0.491, "dopants": {"Ag": {"effective_coordination_number": 2.51, "oxygen_bond_angstrom": 2.183, "share_of_its_oxygens_on_Si": 0.57, "share_of_its_oxygens_on_Hf": 0.5}, "Mo": {"effective_coordination_number": 3.93, "oxygen_bond_angstrom": 1.785, "share_of_its_oxygens_on_Si": 0.0, "share_of_its_oxygens_on_Hf": 0.88}}, "Si_O_Si_bridges": 43, "oxygens_on_one_Si": 10, "O_O_bonds": 0}, "structure_from_the_learned_potentials": {"cell_angstrom": [10.5, 10.5, 29.0], "elements": "O Si Si Si O O O Si O O O O O O O Si O O Si Si O O Si O O Si O O Si O Si O Si O Si O O O Si O O O O O Si Si O O O Si O O O O Si O O Si O O O O O Si O Si O Si Si Si O O O O O Hf O Hf O O Hf Hf Hf Hf Hf O O O Hf O O O O Hf O Hf O O O O O O O O O O O O O Hf O Hf Hf O Hf Hf O O O O Hf Hf O O O Hf O O Hf O Hf Hf Hf O O O Hf O O O O Hf O O Mo Ag Ag O Ag O O O O Ag Mo Ag O Ag O O O", "tags": "11101010011010101100010010001110100001111110111101101010100001010011101011112111111121212122222122121222122212212221111121112221112222112212212111111111111111111", "positions_angstrom": [[1.731, 7.252, 13.058], [7.93, 8.815, 9.935], [3.342, 7.344, 13.1], [6.634, 8.382, 7.378], [7.13, 4.278, 14.861], [3.826, 2.789, 8.693], [9.799, 0.775, 12.095], [9.465, 2.589, 8.145], [0.504, 2.255, 7.682], [5.29, 6.401, 16.325], [3.749, 4.137, 10.881], [0.215, 10.23, 7.639], [7.672, 10.22, 10.872], [9.564, 5.928, 5.958], [9.124, 1.984, 9.704], [0.152, 10.073, 6.004], [3.525, 1.501, 10.965], [7.695, 4.563, 10.913], [8.408, 1.641, 5.709], [4.251, 2.934, 7.153], [5.741, 6.997, 7.38], [7.736, 2.124, 11.974], [5.97, 5.375, 7.3], [7.142, 5.053, 6.237], [7.682, 7.155, 10.122], [5.689, 0.572, 5.971], [8.088, 7.968, 6.834], [10.138, 7.206, 8.269], [1.879, 1.497, 11.253], [3.813, 5.773, 12.936], [6.878, 5.716, 10.09], [8.391, 1.663, 7.343], [4.241, 2.74, 10.22], [6.766, 9.087, 8.82], [2.854, 0.858, 6.016], [1.548, 0.157, 5.344], [4.211, 0.313, 5.301], [1.267, 0.906, 9.846], [0.276, 7.972, 9.536], [6.535, 7.031, 14.055], [5.513, 6.044, 10.901], [10.293, 8.876, 12.589], [5.765, 3.981, 12.535], [4.683, 4.481, 6.854], [0.236, 7.34, 12.467], [5.044, 9.731, 16.914], [5.751, 8.974, 15.69], [1.28, 2.866, 11.683], [3.076, 2.492, 6.091], [6.797, 3.302, 11.467], [0.228, 6.905, 10.863], [6.43, 4.784, 8.736], [1.689, 8.534, 9.288], [9.149, 4.119, 7.749], [5.401, 7.48, 15.121], [2.651, 0.53, 7.627], [4.019, 8.353, 12.079], [9.586, 7.378, 6.735], [9.504, 0.503, 5.31], [8.792, 3.213, 5.31], [6.974, 1.133, 5.12], [5.849, 2.604, 10.343], [6.045, 9.573, 6.465], [8.652, 1.134, 11.054], [5.433, 1.809, 7.007], [8.686, 4.574, 6.255], [1.765, 0.278, 12.352], [0.315, 10.361, 12.977], [4.685, 5.018, 11.855], [1.196, 0.878, 8.26], [9.847, 8.267, 18.024], [10.424, 8.464, 5.838], [8.489, 2.738, 20.216], [3.871, 7.685, 14.59], [9.651, 6.434, 13.226], [1.42, 1.888, 18.334], [10.172, 1.374, 22.065], [3.191, 4.388, 19.738], [4.962, 0.012, 20.054], [8.442, 5.324, 19.788], [4.723, 1.484, 18.655], [10.267, 4.327, 19.828], [10.054, 9.285, 19.7], [8.594, 1.595, 18.519], [6.672, 5.153, 23.453], [1.427, 5.27, 20.151], [4.923, 9.105, 23.818], [3.16, 5.754, 18.244], [4.923, 7.737, 22.347], [5.189, 5.272, 19.681], [3.167, 3.903, 21.868], [6.671, 6.621, 22.059], [10.175, 3.903, 21.87], [10.171, 5.152, 23.456], [3.169, 1.374, 22.062], [8.216, 6.007, 14.516], [4.918, 3.856, 23.818], [1.424, 9.102, 23.819], [9.512, 9.01, 9.832], [10.17, 6.622, 22.063], [3.241, 2.933, 18.306], [1.423, 3.855, 23.83], [1.42, 1.045, 23.88], [8.421, 1.048, 23.879], [10.417, 0.466, 18.522], [8.418, 6.3, 23.877], [6.678, 3.901, 21.87], [4.922, 1.046, 23.872], [8.059, 2.056, 16.494], [4.922, 2.487, 22.346], [6.679, 9.15, 21.864], [8.551, 6.747, 18.204], [1.421, 7.737, 22.345], [1.42, 6.298, 23.877], [8.422, 7.739, 22.345], [4.845, 6.727, 18.27], [6.191, 10.345, 17.911], [4.152, 0.546, 16.654], [1.421, 8.5, 20.106], [8.231, 10.49, 19.688], [10.171, 10.399, 23.45], [3.271, 9.256, 19.776], [2.722, 0.454, 18.914], [5.228, 3.016, 16.32], [3.173, 6.623, 22.063], [6.674, 10.402, 23.449], [10.174, 9.151, 21.863], [6.618, 2.418, 18.494], [6.76, 4.03, 19.782], [8.474, 8.001, 20.201], [1.421, 2.49, 22.354], [8.423, 2.491, 22.352], [3.17, 10.398, 23.449], [8.426, 3.857, 23.829], [1.324, 2.71, 20.157], [0.404, 0.017, 14.573], [3.17, 5.151, 23.454], [6.675, 1.373, 22.06], [4.847, 7.918, 20.175], [4.923, 6.299, 23.88], [8.425, 9.105, 23.82], [6.632, 9.22, 19.709], [3.171, 9.15, 21.862], [10.298, 5.45, 17.881], [6.904, 3.444, 16.409], [10.316, 9.216, 16.155], [2.303, 0.412, 15.54], [4.899, 2.804, 20.262], [3.336, 9.418, 10.271], [4.099, 8.675, 17.821], [9.594, 4.391, 15.298], [8.522, 6.847, 16.176], [10.08, 3.008, 18.224], [0.777, 4.755, 11.034], [0.419, 4.447, 16.43], [5.762, 9.51, 11.828], [1.558, 5.475, 15.668], [3.648, 4.638, 15.926], [1.323, 2.846, 16.442], [6.751, 7.666, 18.356], [7.201, 4.756, 17.662]]}, "structure_after_r2SCAN": {"cell_angstrom": [10.5, 10.5, 29.0], "elements": "O Si Si Si O O O Si O O O O O O O Si O O Si Si O O Si O O Si O O Si O Si O Si O Si O O O Si O O O O O Si Si O O O Si O O O O Si O O Si O O O O O Si O Si O Si Si Si O O O O O Hf O Hf O O Hf Hf Hf Hf Hf O O O Hf O O O O Hf O Hf O O O O O O O O O O O O O Hf O Hf Hf O Hf Hf O O O O Hf Hf O O O Hf O O Hf O Hf Hf Hf O O O Hf O O O O Hf O O Mo Ag Ag O Ag O O O O Ag Mo Ag O Ag O O O", "tags": "11101010011010101100010010001110100001111110111101101010100001010011101011112111111121212122222122121222122212212221111121112221112222112212212111111111111111111", "positions_angstrom": [[1.781, 7.258, 13.149], [7.92, 8.827, 9.94], [3.396, 7.362, 13.264], [6.634, 8.382, 7.378], [7.161, 4.584, 15.089], [3.826, 2.789, 8.693], [9.807, 0.792, 12.079], [9.465, 2.589, 8.145], [0.504, 2.255, 7.682], [5.452, 6.738, 16.589], [3.776, 4.165, 10.898], [0.215, 10.23, 7.639], [7.673, 10.245, 10.857], [9.564, 5.928, 5.958], [9.12, 2.003, 9.704], [0.152, 10.073, 6.004], [3.561, 1.521, 10.971], [7.712, 4.577, 10.899], [8.408, 1.641, 5.709], [4.251, 2.934, 7.153], [5.741, 6.997, 7.38], [7.743, 2.138, 11.984], [5.97, 5.375, 7.3], [7.142, 5.053, 6.237], [7.688, 7.167, 10.123], [5.689, 0.572, 5.971], [8.088, 7.968, 6.834], [10.138, 7.206, 8.269], [1.925, 1.491, 11.228], [3.882, 5.83, 12.963], [6.887, 5.725, 10.084], [8.391, 1.663, 7.343], [4.254, 2.762, 10.222], [6.766, 9.087, 8.82], [2.854, 0.858, 6.016], [1.548, 0.157, 5.344], [4.211, 0.313, 5.301], [1.277, 0.902, 9.843], [0.262, 7.974, 9.547], [6.604, 7.318, 14.276], [5.536, 6.073, 10.916], [10.364, 8.934, 12.7], [5.804, 4.013, 12.553], [4.683, 4.481, 6.854], [0.29, 7.4, 12.544], [5.014, 10.111, 17.039], [5.611, 9.277, 15.798], [1.314, 2.864, 11.659], [3.076, 2.492, 6.091], [6.817, 3.325, 11.47], [0.279, 6.968, 10.928], [6.43, 4.784, 8.736], [1.667, 8.558, 9.213], [9.149, 4.119, 7.749], [5.427, 7.727, 15.312], [2.651, 0.53, 7.627], [4.087, 8.492, 12.373], [9.586, 7.378, 6.735], [9.504, 0.503, 5.31], [8.792, 3.213, 5.31], [6.974, 1.133, 5.12], [5.864, 2.633, 10.349], [6.045, 9.573, 6.465], [8.655, 1.156, 11.05], [5.433, 1.809, 7.007], [8.686, 4.574, 6.255], [1.794, 0.297, 12.347], [0.346, 10.451, 12.994], [4.714, 5.043, 11.873], [1.196, 0.878, 8.26], [10.019, 8.719, 18.196], [10.424, 8.464, 5.838], [8.74, 3.232, 20.434], [3.896, 7.629, 14.782], [9.67, 6.54, 13.318], [1.654, 2.34, 18.533], [10.384, 1.877, 22.269], [3.376, 4.828, 19.955], [5.198, 0.475, 20.234], [8.625, 5.802, 19.953], [4.929, 1.941, 18.793], [10.48, 4.842, 20.034], [10.25, 9.715, 19.888], [8.859, 2.066, 18.76], [6.884, 5.656, 23.658], [1.63, 5.775, 20.368], [5.135, 9.608, 24.022], [3.347, 6.192, 18.474], [5.135, 8.24, 22.552], [5.397, 5.722, 19.901], [3.379, 4.406, 22.072], [6.883, 7.124, 22.263], [10.387, 4.406, 22.075], [10.383, 5.655, 23.661], [3.382, 1.877, 22.267], [8.287, 6.296, 14.708], [5.131, 4.359, 24.022], [1.636, 9.605, 24.024], [9.509, 9.008, 9.855], [10.383, 7.125, 22.268], [3.44, 3.413, 18.459], [1.636, 4.358, 24.034], [1.633, 1.548, 24.084], [8.633, 1.551, 24.083], [10.664, 0.933, 18.805], [8.63, 6.803, 24.081], [6.891, 4.404, 22.075], [5.135, 1.549, 24.076], [8.311, 2.437, 16.747], [5.134, 2.99, 22.551], [6.891, 9.653, 22.069], [8.73, 7.199, 18.35], [1.633, 8.24, 22.549], [1.632, 6.801, 24.082], [8.634, 8.242, 22.55], [5.024, 7.166, 18.508], [6.195, 10.751, 17.987], [4.077, 0.884, 16.758], [1.622, 8.966, 20.318], [8.404, 10.928, 19.802], [10.384, 10.902, 23.655], [3.47, 9.732, 19.981], [2.962, 0.954, 19.18], [5.441, 3.183, 16.7], [3.385, 7.126, 22.267], [6.886, 10.905, 23.654], [10.386, 9.654, 22.068], [6.876, 2.802, 18.772], [6.97, 4.482, 19.981], [8.664, 8.477, 20.408], [1.633, 2.992, 22.558], [8.636, 2.994, 22.556], [3.383, 10.901, 23.654], [8.639, 4.36, 24.033], [1.579, 3.232, 20.35], [0.404, 0.24, 14.574], [3.382, 5.654, 23.659], [6.887, 1.876, 22.264], [5.056, 8.389, 20.385], [5.135, 6.802, 24.084], [8.637, 9.608, 24.025], [6.81, 9.682, 19.872], [3.383, 9.653, 22.067], [10.484, 5.9, 18.055], [7.084, 3.757, 16.656], [10.416, 9.548, 16.251], [2.279, 0.686, 15.582], [5.075, 3.252, 20.44], [3.13, 8.742, 10.545], [4.166, 9.065, 18.048], [9.645, 4.733, 15.57], [8.649, 7.211, 16.33], [10.336, 3.5, 18.434], [0.842, 4.787, 11.096], [0.53, 4.794, 16.64], [5.771, 9.624, 11.845], [1.673, 5.759, 15.817], [3.789, 4.928, 16.302], [1.456, 3.185, 16.624], [6.934, 8.123, 18.53], [7.358, 5.111, 17.862]]}, "run_times": ["melt and quench of 2 cells with the learned potential PET-MAD, 64 runs (161 atoms): 1,907 to 6,423 s each on 4 vCPUs (AMD EPYC, Intel Xeon).", "r²SCAN relaxation, 124 runs (161 atoms): 119 to 1,151 s each on 16 vCPUs (AMD EPYC, Intel Xeon).", "HSE06 single point, 4 runs (161 atoms): 482 to 932 s each on 16 vCPUs (AMD EPYC, Intel Xeon)."]}